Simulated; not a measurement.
{"step": "MoO2Br* → MoOBr* + O*", "face": "Mo₃Si(110)", "about": "Part of a network of reactions for the thermal atomic layer deposition of Mo3Si on itself. The slab was cut from the crystal at rev-vdW-DF2's lattice (a = 4.891 Å), and is 6.7 Å thick, with its lowest 44% of atoms held and Si outermost. In rev-vdW-DF2 it had the lowest surface energy of 15 endings of 5 low-index faces that aren't polar, each in its smallest cell, at chemical potentials midway between those of the film's equilibria with its two neighbouring solids. In rev-vdW-DF2's tests of this slab with Cl, CO and an adatom, a finer k-mesh than the energies' moved an energy of adsorption by up to 0.008 eV (0.5%), a wider cell (where the site was the same) by 0.005 eV (0.3%), and more held layers by 0.05 eV (3.1%), where the percentages are of those energies' mean size.", "method": "Plane-wave PAW DFT in our DFT code. rev-vdW-DF2 made the structures and vibrations, from starts that learned potentials proposed, and r²SCAN+rVV10, optB88-vdW and RPBE are single points on those structures. optB88-vdW is close kin to rev-vdW-DF2, so their agreement shows little, and RPBE has no dispersion, so it binds large fragments too weakly. A star marks what is adsorbed. Each fragment is alone in its cell on a clean face, where a film that grows is crowded and rough. Energies are electronic, with no zero-point energy unless they say so. The slab is Mo48Si24, with its lowest 32 atoms held, in a cell of 1.35 nm² by 22.5 Å, with a dipole correction. Its k-mesh is 2×2 shifted for structures and 3×3 shifted for energies, which are extrapolated from a Gaussian smearing of 0.2 eV. Each energy had a search for lower electronic states. rev-vdW-DF2's also tested for a magnet, and the other methods have spin only where it found one. Wavenumbers are with the slab held still, so by the reduced mass the stretch of a bond to one of its atoms is too low, by up to about half where that atom is much the lighter. Reactants and products are each at their lowest found, and apart, from runs that aren't among those timed here. Atoms count as bonded within 1.22 times the sum of their covalent radii plus 0.1 Å, and hollows of different stacking aren't told apart.", "search": "The learned potential PET-MAD began 18 scans and 40 guesses with the bonds half made, and refined the lowest, which it also tried at 24 other places. Another learned potential climbed from 32 copies of the lowest tops. DFT tried 4 of the lowest paths, and a lower one may exist. Moves between sites and conformers are taken to be faster than the step. One calculator jumped between all these structures, which is the likely cause of any warning on its trajectory's energy.", "known_errors": ["Against 15 barriers of small molecules on Ru, Rh, Ir and NiAl, derived from measurements (three are those of functionals that match molecular beams, one of them RPBE), the mean absolute error was 0.41 eV (46% of the mean size) in rev-vdW-DF2, 0.50 (55%) in r²SCAN+rVV10, 0.35 (39%) in optB88-vdW and 0.16 (18%) in RPBE. On average rev-vdW-DF2 put the 7 from the gas 0.56 eV (77%) too low, the 5 splittings on the surface 0.29 eV (31%) too low and the 3 recombinations 0.28 eV (22%) too high. In rev-vdW-DF2, 29 differences between them of over 0.2 eV (0.87 on average) were 58% off, and 86% had the right sign. So rev-vdW-DF2 missed our pass mark (0.2 eV and 25%, with differences under 50% off and 85% right in sign). RPBE met it. Trends between faces are barely tested. No measured case had a halogen, a precursor or a large ligand, or was on Mo or a silicide.", "In all 26 whole reactions that were checked against tabulated enthalpies (of metal halides, carbonyls and RuO₄), all four methods put the way from the gaseous precursor to the film too far uphill, by a mean 1.6 to 1.9 eV a molecule (47% to 57% of the mean size). Their spread doesn't show this error, and how it's shared among the steps is unknown.", "A random 162 steps were searched again on PET-MAD alone, about three times as hard and from another seed. In rev-vdW-DF2 its top was over 0.1 eV lower (about 14% of a typical barrier) in 24, and that much higher in 11. Only 10 of the lower ones were converged saddles that lead to the products, and those were at most 0.5 eV lower.", "As a test of the program alone, VASP made r²SCAN+rVV10 single points on the same structures for 1099 steps of smaller fragments without spin. Its barriers differed from our DFT code's by a mean 0.004 eV (0.6% of their mean size), and by at most 0.03."], "outcome": "The top is a saddle that was converged on DFT's forces, with a negative curvature along its mode. DFT relaxations from its two sides gave the structures before and after it. Those could stop at 0.05 eV/Å, so either may be a shelf and no true minimum.", "top_above_the_reactants_eV": {"rev-vdW-DF2": 0.79, "r²SCAN+rVV10": 0.81, "optB88-vdW": 0.76, "RPBE": 0.67, "range": "0.14 eV, 18% of their mean size (0.05 eV without RPBE)"}, "reaction_energy_eV": {"rev-vdW-DF2": 0.16, "r²SCAN+rVV10": 0.15, "optB88-vdW": 0.14, "RPBE": 0.07, "range": "0.09 eV, 69% of their mean size (0.02 eV without RPBE)", "signs": "agree"}, "rates": {"about": "By transition-state theory, at kT/h over the highest in free energy of the top and the two sides, with no tunnelling, diffusion or count of equivalent paths. Where two fragments meet, a constant is per site, and is to be multiplied by both coverages. The adsorbate's atoms vibrate harmonically on a rigid slab, with imaginary modes and those under 50 cm⁻¹ raised to that, which understates the entropy of what is loosely bound.", "°C": [200, 300, 400], "forward": {"rev-vdW-DF2_zero_point_change_to_the_top_eV": -0.02, "rev-vdW-DF2_prefactor_over_the_top_at_300_°C_per_s": "9.7e+12", "log10_rate_constant_per_s": {"rev-vdW-DF2": [4.8, 6.2, 7.3], "r²SCAN+rVV10": [4.6, 6.1, 7.2], "optB88-vdW": [5.1, 6.5, 7.5], "RPBE": [6.1, 7.3, 8.2], "range": [1.5, 1.2, 1.0], "range_without_RPBE": [0.5, 0.4, 0.3]}}, "backward": {"rev-vdW-DF2_zero_point_change_to_the_top_eV": -0.01, "rev-vdW-DF2_prefactor_over_the_top_at_300_°C_per_s": "6.2e+12", "log10_rate_constant_per_s": {"rev-vdW-DF2": [6.1, 7.3, 8.1], "r²SCAN+rVV10": [5.9, 7.2, 8.0], "optB88-vdW": [6.3, 7.4, 8.3], "RPBE": [6.5, 7.6, 8.4], "range": [0.6, 0.4, 0.4], "range_without_RPBE": [0.4, 0.2, 0.3]}}}, "in_rev-vdW-DF2": {"apart": {"MoO2Br*": "Mo to 3 Mo and 2 Si; Br to 1 Mo and 1 Si; O to 1 Si; O to 1 Mo and 1 Si", "MoOBr*": "Mo to 3 Mo and 2 Si; O to 1 Mo and 1 Si", "O*": "O to 2 Mo and 1 Si"}, "along_the_path": {"before": {"eV_against_the_top_on_the_structures_mesh": -0.78, "parting_Mo1–O3_Å": 2.03, "bonded": "Mo to 3 Mo and 2 Si; O to 1 Mo and 1 Si; O to 1 Si"}, "top": {"eV_against_the_top_on_the_structures_mesh": 0.0, "parting_Mo1–O3_Å": 2.67, "bonded": "Mo to 3 Mo and 3 Si; O to 2 Mo and 1 Si; O to 1 Si"}, "after": {"eV_against_the_top_on_the_structures_mesh": -0.17, "parting_Mo1–O3_Å": 3.26, "bonded": "Mo to 3 Mo and 2 Si; O to 2 Mo and 1 Si; O to 1 Si"}}, "at_the_top": {"bonds_to_the_slab_Å": {"Mo1–Si(s)": [2.48, 2.75, 3.18], "Mo1–Mo(s)": [2.65, 2.87, 3.0], "O3–Si(s)": [1.7], "O3–Mo(s)": [2.15, 2.55], "O4–Si(s)": [1.74]}, "own_bonds_Å": {"Mo1–Br2": 2.5, "Mo1–O4": 1.87}, "bader_charge_e": -2.08, "bader_charges_e": {"Mo1": 0.99, "Br2": -0.48, "O3": -1.36, "O4": -1.23}, "work_function_eV": {"clean": 4.7, "with_it": 5.12}, "d_band_centre_of_the_bonded_atoms_when_clean_eV": -0.34, "largest_move_of_a_slab_atom_Å": 0.2, "wavenumbers_cm-1": "207i 35 52 99 145 166 208 249 348 451 591 629", "structure_Å": "Mo1 0.00 0.00 1.06; Br2 -1.87 0.37 2.68; O3 -0.16 2.66 0.99; O4 1.69 -0.58 1.62; Mo(s) 0.59 -1.01 -1.56; Mo(s) -1.44 0.42 -1.53; Mo(s) 0.97 1.80 -0.62; Si(s) 2.58 -0.28 0.15; Si(s) -1.57 2.57 0.05; Si(s) -1.45 -1.76 0.09; Mo(s) 0.17 4.67 -0.54"}}, "run_times": ["a search for a fragment's poses with the learned potential PET-MAD (76 atoms): 468 s on 16 vCPUs (AMD EPYC).", "a search for a step's saddles with the learned potential PET-MAD (76 atoms): 1,020 s on 16 vCPUs (AMD EPYC).", "rev-vdW-DF2 search for a saddle and its ends in our DFT code, with the learned potential PET-MAD choosing the steps, 2 runs (76 atoms): 439 to 1,570 s each on 16 vCPUs (AMD EPYC).", "rev-vdW-DF2 relaxation of a slab in our DFT code (72 atoms): 31 s on 16 vCPUs (AMD EPYC).", "rev-vdW-DF2 single point on a slab in our DFT code, with a search for lower electronic states, 3 runs (72 to 76 atoms): 19 to 377 s each on 16 vCPUs (AMD EPYC).", "r²SCAN+rVV10 single point on a slab in our DFT code, with a search for lower electronic states, 2 runs (72 to 76 atoms): 95 to 200 s each on 16 vCPUs (AMD EPYC).", "optB88-vdW single point on a slab in our DFT code, with a search for lower electronic states, 2 runs (72 to 76 atoms): 30 to 78 s each on 16 vCPUs (AMD EPYC).", "RPBE single point on a slab in our DFT code, with a search for lower electronic states, 2 runs (72 to 76 atoms): 39 to 50 s each on 16 vCPUs (AMD EPYC).", "searches for saddles and their ends with a learned potential, and not DFT (76 atoms): 28 s on one shared H100.", "rev-vdW-DF2 force constants of an adsorbate by finite differences in our DFT code (76 atoms): 450 s on 16 vCPUs (AMD EPYC)."]}